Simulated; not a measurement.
{"formula": "Tl2AgScF6", "space_group": "Fm-3m", "property": "relaxed structure and formation energy", "method": {"name": "r²SCAN", "program": "our DFT code", "known_error": "On oxides and halides in our tests, it missed measured formation enthalpies by 0.07 eV per atom and volumes by 1% on average. Its competing phases and elements may have used any of our builds. Put on one zero, their energies agreed within 0.13 meV per atom in nine of ten, but about one magnetic run in fifty ended in another state."}, "notes": ["A learned potential took the relaxation's first steps, and DFT finished it. No distortion of lower symmetry was looked for, except any that an order of spins or orbitals brings, so the crystal may be unstable against one.", "The values with spin–orbit coupling rest on a further run, with no atom moved. All the others leave it out. In our tests on six compounds, our DFT code and VASP differed by 0.01 eV per atom on average in the coupling's effect on the formation energy.", "The hull is built from a list of measured and predicted phases of these elements, in the same method. Most of those were relaxed by a learned potential and then loosely by DFT, which in a few left the potential's cell as it was.", "In our tests the cohesive energies of 22 transition metals missed by 0.4 eV per atom on average, and a compound carries its elements' errors in proportion.", "Without spin–orbit coupling, which lowers free atoms of Tl, Pb, Bi and Po, the cohesive energy is too high.", "r²SCAN puts Cu's and Ag's filled d levels too high, so such a compound's gap is typically 1 to 2 eV too narrow, and can close.", "With spin–orbit coupling a gap in r²SCAN is usually too narrow, so it needn't be nearer the real one than the gap without."], "structure": {"cell": {"a": 8.803}, "sites": [["Tl", "8c", 0.25, 0.25, 0.25], ["Ag", "4a", 0, 0, 0], ["Sc", "4b", 0.5, 0.5, 0.5], ["F", "24e", 0.2718, 0, 0]], "relaxed_in": "r²SCAN", "before_relaxation": {"source": "a calculated one from the Alexandria database", "space_group": "Fm-3m", "cell": {"a": 8.96}, "sites": [["Tl", "8c", 0.25, 0.25, 0.25], ["Ag", "4a", 0, 0, 0], ["Sc", "4b", 0.5, 0.5, 0.5], ["F", "24e", 0.2731, 0, 0]]}}, "values": {"formation_energy_eV_per_atom": -2.722, "energy_above_hull_meV_per_atom": 7, "cohesive_energy_eV_per_atom": 4.36, "band_gap_eV": 2.78, "gap_is_direct": false, "least_direct_gap_eV": 2.99, "density_g_per_cm3": 6.58, "volume_Å3_per_atom": 17.06, "magnetic_order": "none", "formation_energy_with_spin_orbit_eV_per_atom": -2.68, "band_gap_with_spin_orbit_eV": 2.55, "least_direct_gap_with_spin_orbit_eV": 2.75, "dimensions_of_bonding": 3, "is_polar": false, "nearest_neighbours_Å": {"Sc–F": 2.01, "Ag–F": 2.39, "Tl–F": 3.12}, "neighbours": {"Tl": "12 F at 3.12 Å [TlF₁₂ cuboctahedron]", "Ag": "6 F at 2.39 Å [AgF₆ octahedron]", "Sc": "6 F at 2.01 Å [ScF₆ octahedron]", "F": "1 Sc at 2.01 Å, 1 Ag at 2.39 Å (Sc–F–Ag 180°) and 4 Tl at 3.12 Å"}, "shortest_distances_of_other_pairs_Å": {"Tl–Ag": 3.81, "Tl–Sc": 3.81}, "lowest_mixture_of_other_formulas": [{"formula": "TlScF4", "space_group": "C2/c", "share_of_atoms": 0.45, "formation_energy_eV_per_atom": -3.505, "structure_is_from": "Alexandria"}, {"formula": "Tl3F5", "space_group": "Pnma", "share_of_atoms": 0.2, "formation_energy_eV_per_atom": -2.007, "structure_is_from": "Alexandria"}, {"formula": "Tl2ScF5", "space_group": "C2/c", "share_of_atoms": 0.2, "formation_energy_eV_per_atom": -3.112, "structure_is_from": "Alexandria"}, {"formula": "Ag2F", "space_group": "P-3m1", "share_of_atoms": 0.15, "formation_energy_eV_per_atom": -0.847, "structure_is_from": "the Materials Project"}], "energy_above_that_mixture_meV_per_atom": 6}, "notes_on_the_results": {"notes": ["Through its 12 F, Tl shares faces with 6 Tl, 4 Ag and 4 Sc, and corners with 12 Tl. Through its 6 F, Ag shares faces with 8 Tl, and corners with 6 Sc. Through its 6 F, Sc shares faces with 8 Tl, and corners with 6 Ag.", "The formation energy is relative to hcp Tl, fcc Ag, hcp Sc (ferromagnetic in r²SCAN, unlike the real metal; the moments lower that metal by about 40 meV per Sc atom) and F₂ molecules.", "The crystal lies 7 meV per atom above another structure of this formula, one from OQMD in space group I4/m. That structure has a formation energy of −2.729 eV per atom and 16.9 Å³ per atom, and is listed with 10 atoms in its primitive cell. On its own mesh of k-points, that structure's gap is 3.0 eV in r²SCAN.", "No moments survive from a start with parallel spins.", "The band gap is indirect, from L to X. The least direct gap lies at X."]}, "run_times": {"relaxation_and_ground_state": ["The learned potential PET-MAD, first guess at the structure, which DFT may not use (10 atoms): 9 s on 4 vCPUs (AMD EPYC).", "Our DFT code, r²SCAN single point, 2 runs (10 atoms, 4×4×4 k-mesh): 6 s and 7 s (spin-polarised) on 4 vCPUs (Intel Xeon).", "Our DFT code, r²SCAN relaxation, 2 runs (10 atoms): 9 s (4×4×4 k-mesh, 5 steps) and 9 s (6×6×6 k-mesh, 2 steps) on 4 vCPUs (Intel Xeon).", "Our DFT code, r²SCAN single point with band energies, 3 runs (10 atoms, 4×4×4 k-mesh): from 7 s (bands at 21 k-points) to 8 s (bands at 11 k-points) on 4 vCPUs (Intel Xeon), summing to 23 s.", "Our DFT code, r²SCAN+SOC single point with band energies (10 atoms, 4×4×4 k-mesh, bands at 9 k-points): 13 s on 4 vCPUs (Intel Xeon).", "Our DFT code, r²SCAN+SOC single point with band energies (10 atoms, 4×4×4 k-mesh, with a search for the band edges over many further k-points): 8 s on 16 vCPUs (Intel Xeon).", "Together these used 7.2 vCPU-minutes."]}}